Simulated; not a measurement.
{"series": "Core levels after adsorption of CH2 on α-Al₂O₃(0001)", "what_changes": "how the surface is ended", "about": "These values are gathered from the members' own records, and the series may have further members that aren't given here. A pair of members is compared in the methods that have both. The methods disagree on it if two put it in opposite orders, each by more than any stated margin, and it's otherwise too close to tell if one is within that margin. Signs are counted likewise. A percentage is null where the mean size is within the margin. Agreement between methods doesn't show that they're right.", "quantities": [{"quantity": "C 1s binding energy from the clean face's vacuum level, in eV", "methods_and_checks": ["Plane-wave PAW DFT in VASP 6.6.1, as the difference of total energies with and without a core hole, corrected on a surface for the hole's periodic images. Each functional takes the same structure, which r²SCAN+rVV10 in our DFT code relaxed, mostly from a learned potential's proposal. Each element's binding energies are tied to one measured line, so the functionals' agreement on their size shows little, and it's their changes between members that test them. The runs have a frozen core, and on our test molecules r²SCAN's 2p shifts of Al, Si, P and S were on average 6 to 7% larger than all-electron PySCF's, by up to 0.6 eV, and some metals' were off by as large a share or more. A small shift whose initial- and final-state parts nearly cancel can be off by a larger one. A member with unlike atoms of an element gives the sort that its note names. Unless the quantity names an element, that atom can be of another element from one member to the next, as the one that binds comes first. Outside metals each face has its own zero, its vacuum level, so a change of binding energy between faces includes that of their potentials, and spectra wouldn't show it as it stands. Members can differ in their site and coverage, and their own records have the known errors."], "members": [{"member": "bare α-Al₂O₃(0001)", "note": "1s of C in CH2, bonded to 2 H, and to O and Al of the surface", "r²SCAN": 289.73, "HSE06": 289.8, "PBEsol": 289.81}, {"member": "hydroxylated α-Al₂O₃(0001), with 15.3 bridging OH per nm²", "note": "1s of C in CH2, bonded to 2 H, and to O of the surface", "r²SCAN": 288.47, "HSE06": 288.51, "PBEsol": 288.55}], "agreement": {"margin": 0.1, "all methods": {"on_each_member's_sign": {"agree": 2, "disagree": 0}, "on_each_pair's_order": {"agree": 1, "disagree": 0}}, "HSE06 against r²SCAN": {"on_each_member's_sign": {"agree": 2, "disagree": 0}, "on_each_pair's_order": {"agree": 1, "disagree": 0}, "mean_difference": 0.055, "mean_absolute_difference_as_percent_of_the_mean_size": 0.0, "mean_absolute_difference_in_changes_between_members_as_percent_of_their_mean_size": 2.4}, "PBEsol against r²SCAN": {"on_each_member's_sign": {"agree": 2, "disagree": 0}, "on_each_pair's_order": {"agree": 1, "disagree": 0}, "mean_difference": 0.08, "mean_absolute_difference_as_percent_of_the_mean_size": 0.0, "mean_absolute_difference_in_changes_between_members_as_percent_of_their_mean_size": 0.0}}}, {"quantity": "shift from the substrate's own line, of a surface atom that the species has changed, in eV", "methods_and_checks": ["Plane-wave PAW DFT in VASP 6.6.1, as the difference of total energies with and without a core hole, corrected on a surface for the hole's periodic images. Each functional takes the same structure, which r²SCAN+rVV10 in our DFT code relaxed, mostly from a learned potential's proposal. Each element's binding energies are tied to one measured line, so the functionals' agreement on their size shows little, and it's their changes between members that test them. The runs have a frozen core, and on our test molecules r²SCAN's 2p shifts of Al, Si, P and S were on average 6 to 7% larger than all-electron PySCF's, by up to 0.6 eV, and some metals' were off by as large a share or more. A small shift whose initial- and final-state parts nearly cancel can be off by a larger one. A member with unlike atoms of an element gives the sort that its note names. Unless the quantity names an element, that atom can be of another element from one member to the next, as the one that binds comes first. Outside metals each face has its own zero, its vacuum level, so a change of binding energy between faces includes that of their potentials, and spectra wouldn't show it as it stands. Members can differ in their site and coverage, and their own records have the known errors."], "members": [{"member": "bare α-Al₂O₃(0001)", "note": "1s of surface O bonded to 3 Al, and to C of the species", "r²SCAN": 1.47, "HSE06": 1.5, "PBEsol": 1.53}, {"member": "hydroxylated α-Al₂O₃(0001), with 15.3 bridging OH per nm²", "note": "1s of surface O bonded to H and 2 Al, and to C of the species", "r²SCAN": 2.94, "HSE06": 2.96, "PBEsol": 2.91}], "agreement": {"margin": 0.1, "all methods": {"on_each_member's_sign": {"agree": 2, "disagree": 0}, "on_each_pair's_order": {"agree": 1, "disagree": 0}}, "HSE06 against r²SCAN": {"on_each_member's_sign": {"agree": 2, "disagree": 0}, "on_each_pair's_order": {"agree": 1, "disagree": 0}, "mean_difference": 0.025, "mean_absolute_difference_as_percent_of_the_mean_size": 1.1, "mean_absolute_difference_in_changes_between_members_as_percent_of_their_mean_size": 0.7}, "PBEsol against r²SCAN": {"on_each_member's_sign": {"agree": 2, "disagree": 0}, "on_each_pair's_order": {"agree": 1, "disagree": 0}, "mean_difference": 0.015, "mean_absolute_difference_as_percent_of_the_mean_size": 2.0, "mean_absolute_difference_in_changes_between_members_as_percent_of_their_mean_size": 6.1}}}]}